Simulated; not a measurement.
{"formula": "Ca2TaVO6", "space_group": "P-1", "property": "band gap and magnetic moments under pressure", "method": {"name": "r²SCAN+U (U = 1 eV on V), from cells of slightly less and more volume with the shape and atoms relaxed, at 0 K", "program": "dft", "known_error": "In our tests of r²SCAN on nine mostly stiff crystals without moments, the gap's dE/d ln V was on average 1.0 eV from the measured one and its dE/dP 7 meV per GPa, though a soft crystal's error per GPa can be many times that, and those tests say nothing of a magnet's slopes."}, "notes": ["The slopes leave out spin–orbit coupling, which can change them.", "The remaining notes are on the crystal's structure and ground state.", "In our tests on oxides, the gap in r²SCAN with a U missed measured ones by 0.5 eV on average, and was about as often too wide as too narrow.", "r²SCAN+U can choose the wrong magnetic order, or give one to a crystal that really has none.", "With a U, an order of the d orbitals can distort a crystal far more than it really does."], "values": {"gap_slope_with_pressure_meV_per_GPa": -12.5, "gap_slope_with_log_volume_eV": 2.24, "least_direct_gap_slope_with_log_volume_eV": 2.12, "log_moment_slope_with_log_volume": 0.26, "hydrostatic_bulk_modulus_GPa": 178}, "structure": {"cell": {"a": 5.449, "b": 5.453, "c": 5.509, "alpha": 119.53, "beta": 119.31, "gamma": 90.35}, "sites": [["Ca", "2i", 0.2519, 0.7328, 0.4854], ["Ta", "1a", 0, 0, 0], ["V", "1e", 0.5, 0.5, 0], ["O", "2i", 0.1958, 0.6954, 0.0007], ["O", "2i", 0.2561, 0.1543, 0.9116], ["O", "2i", 0.2954, 0.2928, 0.4897]], "relaxed_in": "r²SCAN+U (U = 1 eV on V)", "starting_structure": "a calculated one from the Alexandria database"}, "ground_state": {"method": "r²SCAN+U", "program": "dft", "energy_above_hull_meV_per_atom": 17, "band_gap_eV": 0.98, "band_gap_with_spin_orbit_eV": 0.97, "magnetic_order": "antiferromagnetic"}, "notes_on_the_results": {"notes": ["With 2% less and more volume (steps of 0.02 in ln V), and the shape and atoms relaxed, in the same magnetic order, the pressure changes by +3.71 and −3.42 GPa, which is a bulk modulus of 178 GPa. Each 1% of volume changes a by 0.35%, b by 0.35% and c by 0.35%, and the angles too.", "The r²SCAN+U gap changes by −45 meV when squeezed and by +45 meV when stretched, so dE/d ln V is 2.24 eV and dE/dP is −12.5 meV per GPa.", "The least direct gap changes by −41 meV when squeezed and by +44 meV when stretched, so its dE/d ln V is 2.12 eV and its dE/dP is −11.9 meV per GPa.", "The integral of the spin density's size, which is 0.21 μB per atom, changes by −0.54% when squeezed and by +0.52% when stretched, so d ln m/d ln V is 0.26.", "The remaining notes are on the crystal's structure and ground state.", "The crystal's relaxation began in space group C2/m with 10 atoms in the primitive cell, and didn't keep that symmetry.", "The crystal lies 17 meV per atom above another structure of this formula, one from Alexandria in space group P2_1/c."]}, "run_times": {"this_property": ["r²SCAN+U relaxation in a fixed cell, 9 runs (20 atoms, 150 k-points, spin-polarised): from 31 s (2 steps) to 2.9 min (4 steps) on 16 vCPUs, summing to 9.6 min.", "r²SCAN+U single point with band energies, 3 runs (20 atoms, 150 k-points, spin-polarised): from 26 s (bands at 67 k-points) to 37 s (bands at 94 k-points) on 16 vCPUs (AMD EPYC), summing to 94 s.", "Together these used 3.0 vCPU-hours."]}}